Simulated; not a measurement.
{"formula": "Na2Mg(SeO4)2·2H2O", "space_group": "P-1", "property": "Seebeck coefficient against doping and temperature", "of": {"carriers": "electrons"}, "method": {"name": "Boltzmann equation at a constant relaxation time, on r²SCAN's bands with spin–orbit coupling", "program": "The DFT code and BoltzTraP2 26.3.1", "known_error": "In our only tests with gaps over 1 eV in r²SCAN, on three oxides and TiCoSb, whose gaps reach 2.2 eV, it fell short of all 14 measured coefficients, typically by a third."}, "notes": ["BoltzTraP2 interpolated the bands from 229 k-points that symmetry leaves distinct, and misses further points near the edges by about 1 meV.", "Each mass is that of one parabolic band with as many electrons and the same conductivity or Seebeck coefficient.", "The values without an axis are for grains of all orientations side by side. In so low a symmetry the axes are the conductivity's principal ones, which are found anew at each doping and temperature.", "While one sign of carrier conducts, the coefficient depends on how the relaxation time changes with energy, and not on its length. The second set of values has scattering in proportion to the density of states, which in doped crystals missed measurements by more, nearly always falling short, and sometimes had the wrong sign.", "The highest power factor is sought among the dopings of 10¹⁷ to 10²¹ per cm³ that give the coefficient the carriers' own sign, and leave the Fermi level within 0.5 eV of the gap.", "Doping only moves the Fermi level in the static crystal's bands, which is crude at 10²¹ per cm³. Phonon drag and polarons are left out, and whether the crystal can be so doped or so heated isn't calculated.", "The remaining notes are on the crystal's structure and ground state.", "The gap in r²SCAN is typically 20 to 30% too narrow, by our tests."], "caution": "Some of these results are doubtful; see the notes after them.", "values": {"net_doping_per_cm3": [1e+18, 1e+19, 1e+20, 1e+21], "seebeck_coefficient_microvolt_per_K": {"300 K": [-416, -224, -75, null], "600 K": [-507, -311, -134, null], "900 K": [-561, -364, -178, null]}, "seebeck_coefficient_with_scattering_by_density_of_states_microvolt_per_K": {"300 K": [-365, -179, -47, null], "600 K": [-455, -261, -93, null], "900 K": [-507, -310, -129, null]}, "seebeck_coefficient_by_axis_microvolt_per_K": {"best conducting": {"300 K": [-416, -224, -75, null], "600 K": [-507, -311, -135, null], "900 K": [-561, -364, -179, null]}, "second": {"300 K": [-416, -224, -75, null], "600 K": [-507, -311, -134, null], "900 K": [-561, -364, -178, null]}, "third": {"300 K": [-416, -224, -75, null], "600 K": [-506, -310, -134, null], "900 K": [-560, -363, -177, null]}}, "conductivity_over_relaxation_time_1e18_per_ohm_m_s": {"300 K": [0.05, 0.5, 4.7, null], "600 K": [0.048, 0.48, 4.6, null], "900 K": [0.046, 0.46, 4.4, null]}, "conductivity_over_relaxation_time_by_axis_1e18_per_ohm_m_s": {"best conducting": {"300 K": [0.052, 0.51, 4.9, null], "600 K": [0.05, 0.49, 4.7, null], "900 K": [0.048, 0.47, 4.6, null]}, "second": {"300 K": [0.051, 0.5, 4.8, null], "600 K": [0.048, 0.48, 4.6, null], "900 K": [0.046, 0.46, 4.4, null]}, "third": {"300 K": [0.048, 0.48, 4.5, null], "600 K": [0.046, 0.46, 4.4, null], "900 K": [0.044, 0.44, 4.2, null]}}, "fermi_level_above_the_conduction_band_bottom_eV": {"300 K": [-0.06, 0.01, 0.13, null], "600 K": [-0.17, -0.05, 0.12, null], "900 K": [-0.31, -0.13, 0.09, null]}, "conductivity_mass_in_electron_masses": {"300 K": [0.56, 0.57, 0.6, null], "600 K": [0.59, 0.59, 0.61, null], "900 K": [0.61, 0.62, 0.64, null]}, "seebeck_mass_in_electron_masses": {"300 K": [0.55, 0.55, 0.56, null], "600 K": [0.55, 0.55, 0.56, null], "900 K": [0.56, 0.56, 0.57, null]}, "highest_power_factor_over_relaxation_time_1e10_W_per_m_K2_s": {"300 K": 3.0, "600 K": 8.3, "900 K": 15}, "doping_at_that_power_factor_per_cm3": {"300 K": 4e+19, "600 K": 1e+20, "900 K": 2e+20}, "seebeck_coefficient_at_that_power_factor_microvolt_per_K": {"300 K": -129, "600 K": -137, "900 K": -138}, "gap_of_these_bands_eV": 4.6}, "structure": {"cell": {"a": 5.533, "b": 5.918, "c": 7.191, "alpha": 108.45, "beta": 98.67, "gamma": 107.39}, "sites": [["Na", "2i", 0.3405, 0.7171, 0.2521], ["Mg", "1a", 0, 0, 0], ["H", "2i", 0.079, 0.1545, 0.7002], ["H", "2i", 0.1419, 0.1202, 0.3901], ["Se", "2i", 0.3331, 0.6662, 0.7594], ["O", "2i", 0.068, 0.9588, 0.2703], ["O", "2i", 0.0912, 0.6678, 0.8705], ["O", "2i", 0.2846, 0.3643, 0.6274], ["O", "2i", 0.3501, 0.8319, 0.6163], ["O", "2i", 0.3919, 0.2301, 0.058]], "relaxed_in": "r²SCAN", "starting_structure": "a calculated one from the Open Quantum Materials Database"}, "ground_state": {"method": "r²SCAN", "program": "dft", "energy_above_hull_meV_per_atom": 0, "magnetic_order": "none"}, "notes_on_the_results": {"notes": ["The bands have a gap of 4.60 eV, against a gap of 4.60 eV without spin–orbit coupling.", "Within 0.3 eV of their bottom, the conduction bands have minima at Γ (one valley).", "A null Seebeck coefficient at one doping is where the Fermi level would lie over 0.5 eV beyond the gap, which wasn't calculated."]}, "run_times": {"this_property": ["r²SCAN+SOC single point with band energies, 3 runs (19 atoms, 48 k-points): from 14 s (bands at 32 k-points) to 36 s (bands at 131 k-points) on 16 vCPUs (AMD EPYC), summing to 82 s.", "BoltzTraP2, band interpolation and Boltzmann transport (19 atoms, 12 bands, 229 irreducible k-points): 9 s on 4 vCPUs (AMD EPYC).", "BoltzTraP2, band interpolation and search for valleys (19 atoms, 12 bands, 229 irreducible k-points): 6 s on 4 vCPUs (AMD EPYC).", "Together these used 23 vCPU-minutes."]}}